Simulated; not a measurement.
{"formula": "BaAlF6", "space_group": "Fm-3m", "property": "band gap", "method": {"name": "HSE06, without phonons or spin–orbit coupling", "program": "The DFT code, with its own PAW data", "known_error": "We have no test on such magnets, and in our tests on 44 magnetic insulators of 3d metals HSE06 missed the measured gap by 0.7 eV on average."}, "notes": ["The remaining notes are on the crystal's structure and ground state.", "r²SCAN can choose the wrong magnetic order, or give one to a crystal that really has none."], "caution": "The crystal's structure or ground state is in some doubt; see the notes after the results.", "structure": {"cell": {"a": 8.781}, "sites": [["Ba", "4a", 0, 0, 0], ["Al", "4b", 0.5, 0.5, 0.5], ["F", "24e", 0.2957, 0, 0]], "relaxed_in": "r²SCAN", "starting_structure": "a calculated one from the Alexandria database"}, "values": {"band_gap_eV": 1.0, "gap_type": null, "least_direct_gap_eV": null, "sizes_of_the_largest_moments_within_atomic_spheres_μB": {"F": 0.17}}, "ground_state": {"method": "r²SCAN", "program": "dft", "energy_above_hull_meV_per_atom": 193, "band_gap_eV": 0.08, "magnetic_order": "antiferromagnetic", "kind_of_order_is_decided_in_this_method": false}, "notes_on_the_results": {"notes": ["The band edges were sought over the whole zone, but the least direct gap wasn't.", "HSE06's state is the lowest that the DFT code found in a search among other orbitals, spin states and valences, in the ground state's cell and magnetic order.", "It lies 28 meV per atom below the state that HSE06 reaches without a search, which has no gap.", "The search can miss a lower state, and doesn't try orders of the charges or orbitals that need a larger cell.", "The gap is from a k-mesh of 25 points, and changes by under 1% on one of 98.", "The remaining notes are on the crystal's structure and ground state.", "Another structure of this formula, one from Alexandria in space group R-3m, lies 111 meV per atom below the crystal.", "The magnetic order is undecided, since the lowest states are too close to rank with confidence."]}, "run_times": {"this_property": ["HSE06 single point (16 atoms, 25 k-points, spin-polarised): 12 s on 16 vCPUs (Intel Xeon).", "HSE06 search for a lower state of the electrons (16 atoms, 25 k-points, spin-polarised): 4.4 min on 16 vCPUs (Intel Xeon).", "HSE06 single point with a search for the band edges (16 atoms, 25 k-points, spin-polarised): 25 s on 16 vCPUs (Intel Xeon).", "HSE06 single point with a search for the band edges, on a denser k-mesh (16 atoms, 98 k-points, spin-polarised): 82 s on 16 vCPUs (Intel Xeon).", "Together these used 1.7 vCPU-hours."]}}